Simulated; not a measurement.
{"material": "amorphous Si₀.₈Pr₀.₂O₁.₉ on GaN", "family": "amorphous insulators on GaN and silicon carbide", "design": {"channel": "GaN", "host": "Si", "guest": "Pr", "share": 0.2, "nitrogen": 0}, "what": "one periodic stack of amorphous Si₀.₈Pr₀.₂O₁.₉ and GaN(0001), with two interfaces", "formula": "Ga120Pr8H18N120O85Si32", "method": "Quenched from the melt with the learned potential PET-MAD, and partly relaxed in r²SCAN (our DFT code) with the channel's inner planes held. The barriers use this stack's line-up, HSE06 edges for the channel, and dielectric-dependent PBE0 edges for the vibrating glass. The channel is two mirrored halves, whose backs are capped with hydrogen and face each other across a gap.", "check_against_measurements": {"summary": "Barriers for holes were compared with 18 photoemission values from three groups, mostly of simple oxides on GaN. A change of insulator within one group's values was 0.63 eV off, against 1.03 eV for predicting no change, but among the metal oxides alone it was hardly better than predicting no change. Barriers for electrons failed the same check (1.6 eV off, no better than no change), and oxynitrides, the interface's own dipole and the other properties are unchecked.", "properties": {"barrier for holes": {"bar": "missed, with an error in a change of 0.63 eV, where 0.5 was allowed and predicting no change gives 1.03", "least_change_taken_as_resolved": "0.65 eV"}}, "failed": {"barrier for electrons": "an error in a change of 1.63 eV, against a bar of 0.50 and 1.60 for predicting no change"}}, "known_limit": "Against 12 measured cases on GaN and SiC, ten of this method's conduction edges were within about 0.8 eV, as often high as low. MgO's was about 3 eV too low, and that of an oxide of Al and Ti 1.5 eV too high. So a change in the barrier for electrons between insulators was no better than predicting none. Where our DFT code holds a lanthanide's 4f shell in the core, it uses pslibrary's PAW files with an added f projector. That projector was set by agreement with VASP, so a repeat in VASP isn't wholly independent.", "caveats": ["The learned potential treated Pr as La. DFT has Pr with its 4f shell in the core, so the edges leave out any 4f levels.", "By our own rule, a cell is partly crystallised if its cations' strongest Bragg peak is over half a perfect crystal's. Glassy ones have 0.15 to 0.4 of it, and some lie between.", "The hybrid's gaps of these glasses can miss those of real films by about 2 eV either way. Silica's is 9.9 eV against a measured 8.9 (Afanas'ev and Stesmans, 2000), and MgO's barriers on GaN are 2.3 eV for holes and 0.1 for electrons, against a measured 1.2 and 2.8 (Supardan and colleagues, 2019)."], "against_photoemission": "This very pair wasn't compared. In the check's SiO₂ on GaN, the barrier for holes is within 0.1 eV of the median of 2 series of measurements (whose values span 1.2 eV). This design may miss by another amount.", "quench_ps": 13.8, "partly_crystallised": false, "strongest_bragg_peak_of_the_cations": 0.168, "barriers_ev": {"electrons": 2.623, "holes": 2.293}, "r2scan_gap_at_one_k_point_ev": 1.577, "largest_force_left_ev_angstrom": 0.048, "structure_from_learned_potential": {"lattice_angstrom": [[9.567, 5.524, 0.0], [-9.567, 5.524, 0.0], [0.0, 0.0, 46.728]], "sites_fractional": [["Ga", 0.9951, 0.4924, 0.6023], ["Ga", 0.1721, 0.8346, 0.5999], ["Ga", 0.0021, 0.9988, 0.5988], ["Ga", 0.1702, 0.3404, 0.6002], ["Ga", 0.3362, 0.6684, 0.6004], ["Ga", 0.3356, 0.1668, 0.5969], ["Ga", 0.5002, 0.4991, 0.5993], ["Ga", 0.6703, 0.8317, 0.5986], ["Ga", 0.506, 0.0024, 0.6018], ["Ga", 0.6637, 0.3298, 0.5987], ["Ga", 0.8368, 0.6638, 0.6], ["Ga", 0.8367, 0.1614, 0.5991], ["N", 0.1624, 0.6625, 0.5878], ["N", 0.3396, 0.0028, 0.5862], ["N", 0.1682, 0.1685, 0.5876], ["N", 0.3363, 0.5027, 0.5856], ["N", 0.5044, 0.8363, 0.5869], ["N", 0.4975, 0.3328, 0.5852], ["N", 0.6689, 0.6627, 0.5868], ["N", 0.8371, 0.9958, 0.5846], ["N", 0.6721, 0.166, 0.5862], ["N", 0.8328, 0.4954, 0.5867], ["N", 0.0037, 0.8336, 0.5869], ["N", 0.0018, 0.3319, 0.5868], ["Ga", 0.1656, 0.6653, 0.5455], ["Ga", 0.3347, 1.0, 0.5444], ["Ga", 0.1664, 0.1673, 0.5446], ["Ga", 0.3338, 0.5007, 0.5445], ["Ga", 0.5004, 0.834, 0.5451], ["Ga", 0.5001, 0.3339, 0.5438], ["Ga", 0.667, 0.666, 0.5448], ["Ga", 0.8336, 0.9996, 0.5438], ["Ga", 0.6672, 0.166, 0.5448], ["Ga", 0.8339, 0.4993, 0.5449], ["Ga", 0.0004, 0.8332, 0.5448], ["Ga", 0.0002, 0.3336, 0.545], ["N", 0.0, 0.5, 0.5312], ["N", 0.1667, 0.8333, 0.5312], ["N", 0.0, 0.0, 0.5312], ["N", 0.1667, 0.3333, 0.5312], ["N", 0.3333, 0.6667, 0.5312], ["N", 0.3333, 0.1667, 0.5312], ["N", 0.5, 0.5, 0.5312], ["N", 0.6667, 0.8333, 0.5312], ["N", 0.5, 0.0, 0.5312], ["N", 0.6667, 0.3333, 0.5312], ["N", 0.8333, 0.6667, 0.5312], ["N", 0.8333, 0.1667, 0.5312], ["Ga", 0.0, 0.5, 0.4893], ["Ga", 0.1667, 0.8333, 0.4893], ["Ga", 0.0, 0.0, 0.4893], ["Ga", 0.1667, 0.3333, 0.4893], ["Ga", 0.3333, 0.6667, 0.4893], ["Ga", 0.3333, 0.1667, 0.4893], ["Ga", 0.5, 0.5, 0.4893], ["Ga", 0.6667, 0.8333, 0.4893], ["Ga", 0.5, 0.0, 0.4893], ["Ga", 0.6667, 0.3333, 0.4893], ["Ga", 0.8333, 0.6667, 0.4893], ["Ga", 0.8333, 0.1667, 0.4893], ["N", 0.1667, 0.6667, 0.4756], ["N", 0.3333, 1.0, 0.4756], ["N", 0.1667, 0.1667, 0.4756], ["N", 0.3333, 0.5, 0.4756], ["N", 0.5, 0.8333, 0.4756], ["N", 0.5, 0.3333, 0.4756], ["N", 0.6667, 0.6667, 0.4756], ["N", 0.8333, 1.0, 0.4756], ["N", 0.6667, 0.1667, 0.4756], ["N", 0.8333, 0.5, 0.4756], ["N", 0.0, 0.8333, 0.4756], ["N", 1.0, 0.3333, 0.4756], ["Ga", 0.1667, 0.6667, 0.4337], ["Ga", 0.3333, 1.0, 0.4337], ["Ga", 0.1667, 0.1667, 0.4337], ["Ga", 0.3333, 0.5, 0.4337], ["Ga", 0.5, 0.8333, 0.4337], ["Ga", 0.5, 0.3333, 0.4337], ["Ga", 0.6667, 0.6667, 0.4337], ["Ga", 0.8333, 1.0, 0.4337], ["Ga", 0.6667, 0.1667, 0.4337], ["Ga", 0.8333, 0.5, 0.4337], ["Ga", 0.0, 0.8333, 0.4337], ["Ga", 1.0, 0.3333, 0.4337], ["N", 0.0, 0.5, 0.42], ["N", 0.1667, 0.8333, 0.42], ["N", 0.0, 0.0, 0.42], ["N", 0.1667, 0.3333, 0.42], ["N", 0.3333, 0.6667, 0.42], ["N", 0.3333, 0.1667, 0.42], ["N", 0.5, 0.5, 0.42], ["N", 0.6667, 0.8333, 0.42], ["N", 0.5, 0.0, 0.42], ["N", 0.6667, 0.3333, 0.42], ["N", 0.8333, 0.6667, 0.42], ["N", 0.8333, 0.1667, 0.42], ["Ga", 0.0, 0.5, 0.3781], ["Ga", 0.1667, 0.8333, 0.3781], ["Ga", 0.0, 0.0, 0.3781], ["Ga", 0.1667, 0.3333, 0.3781], ["Ga", 0.3333, 0.6667, 0.3781], ["Ga", 0.3333, 0.1667, 0.3781], ["Ga", 0.5, 0.5, 0.3781], ["Ga", 0.6667, 0.8333, 0.3781], ["Ga", 0.5, 0.0, 0.3781], ["Ga", 0.6667, 0.3333, 0.3781], ["Ga", 0.8333, 0.6667, 0.3781], ["Ga", 0.8333, 0.1667, 0.3781], ["N", 0.1667, 0.6667, 0.3644], ["N", 0.3333, 1.0, 0.3644], ["N", 0.1667, 0.1667, 0.3644], ["N", 0.3333, 0.5, 0.3644], ["N", 0.5, 0.8333, 0.3644], ["N", 0.5, 0.3333, 0.3644], ["N", 0.6667, 0.6667, 0.3644], ["N", 0.8333, 1.0, 0.3644], ["N", 0.6667, 0.1667, 0.3644], ["N", 0.8333, 0.5, 0.3644], ["N", 0.0, 0.8333, 0.3644], ["N", 1.0, 0.3333, 0.3644], ["H", 0.3333, 1.0, 0.3426], ["H", 0.1667, 0.1667, 0.3426], ["H", 0.3333, 0.5, 0.3426], ["H", 0.5, 0.8333, 0.3426], ["H", 0.6667, 0.6667, 0.3426], ["H", 0.6667, 0.1667, 0.3426], ["H", 0.8333, 0.5, 0.3426], ["H", 0.0, 0.8333, 0.3426], ["H", 1.0, 0.3333, 0.3426], ["Ga", 0.9972, 0.4987, 0.0004], ["Ga", 0.1704, 0.8311, 0.9968], ["Ga", 0.0045, 0.9969, 0.9963], ["Ga", 0.1562, 0.3243, 0.9976], ["Ga", 0.328, 0.6629, 0.0015], ["Ga", 0.3174, 0.1555, 0.9989], ["Ga", 0.4949, 0.4956, 0.0066], ["Ga", 0.6639, 0.8313, 0.0042], ["Ga", 0.4994, 0.0002, 0.9999], ["Ga", 0.6601, 0.3281, 0.0018], ["Ga", 0.8279, 0.6589, 0.9967], ["Ga", 0.8286, 0.16, 0.0], ["N", 0.1648, 0.6658, 0.0141], ["N", 0.3336, 0.999, 0.0134], ["N", 0.1579, 0.1645, 0.0143], ["N", 0.3249, 0.4926, 0.013], ["N", 0.496, 0.8309, 0.0151], ["N", 0.487, 0.3255, 0.0141], ["N", 0.664, 0.6625, 0.0138], ["N", 0.8339, 0.9964, 0.0145], ["N", 0.6653, 0.1622, 0.0145], ["N", 0.8284, 0.4965, 0.0136], ["N", 0.9979, 0.8261, 0.0108], ["N", 0.9946, 0.3296, 0.0129], ["Ga", 0.1662, 0.6677, 0.0554], ["Ga", 0.3332, 0.9996, 0.055], ["Ga", 0.165, 0.1662, 0.0552], ["Ga", 0.3301, 0.4984, 0.0559], ["Ga", 0.4993, 0.8338, 0.0562], ["Ga", 0.4977, 0.3302, 0.0562], ["Ga", 0.6685, 0.6672, 0.0563], ["Ga", 0.8354, 0.0011, 0.0556], ["Ga", 0.6668, 0.1652, 0.0557], ["Ga", 0.8333, 0.5003, 0.0552], ["Ga", 0.0002, 0.8329, 0.0536], ["Ga", 0.9994, 0.3327, 0.0549], ["N", 0.0, 0.5, 0.0693], ["N", 0.1667, 0.8333, 0.0693], ["N", 0.0, 0.0, 0.0693], ["N", 0.1667, 0.3333, 0.0693], ["N", 0.3333, 0.6667, 0.0693], ["N", 0.3333, 0.1667, 0.0693], ["N", 0.5, 0.5, 0.0693], ["N", 0.6667, 0.8333, 0.0693], ["N", 0.5, 0.0, 0.0693], ["N", 0.6667, 0.3333, 0.0693], ["N", 0.8333, 0.6667, 0.0693], ["N", 0.8333, 0.1667, 0.0693], ["Ga", 0.0, 0.5, 0.1112], ["Ga", 0.1667, 0.8333, 0.1112], ["Ga", 0.0, 0.0, 0.1112], ["Ga", 0.1667, 0.3333, 0.1112], ["Ga", 0.3333, 0.6667, 0.1112], ["Ga", 0.3333, 0.1667, 0.1112], ["Ga", 0.5, 0.5, 0.1112], ["Ga", 0.6667, 0.8333, 0.1112], ["Ga", 0.5, 0.0, 0.1112], ["Ga", 0.6667, 0.3333, 0.1112], ["Ga", 0.8333, 0.6667, 0.1112], ["Ga", 0.8333, 0.1667, 0.1112], ["N", 0.1667, 0.6667, 0.1249], ["N", 0.3333, 1.0, 0.1249], ["N", 0.1667, 0.1667, 0.1249], ["N", 0.3333, 0.5, 0.1249], ["N", 0.5, 0.8333, 0.1249], ["N", 0.5, 0.3333, 0.1249], ["N", 0.6667, 0.6667, 0.1249], ["N", 0.8333, 1.0, 0.1249], ["N", 0.6667, 0.1667, 0.1249], ["N", 0.8333, 0.5, 0.1249], ["N", 0.0, 0.8333, 0.1249], ["N", 1.0, 0.3333, 0.1249], ["Ga", 0.1667, 0.6667, 0.1667], ["Ga", 0.3333, 1.0, 0.1667], ["Ga", 0.1667, 0.1667, 0.1667], ["Ga", 0.3333, 0.5, 0.1667], ["Ga", 0.5, 0.8333, 0.1667], ["Ga", 0.5, 0.3333, 0.1667], ["Ga", 0.6667, 0.6667, 0.1667], ["Ga", 0.8333, 1.0, 0.1667], ["Ga", 0.6667, 0.1667, 0.1667], ["Ga", 0.8333, 0.5, 0.1667], ["Ga", 0.0, 0.8333, 0.1667], ["Ga", 1.0, 0.3333, 0.1667], ["N", 0.0, 0.5, 0.1804], ["N", 0.1667, 0.8333, 0.1804], ["N", 0.0, 0.0, 0.1804], ["N", 0.1667, 0.3333, 0.1804], ["N", 0.3333, 0.6667, 0.1804], ["N", 0.3333, 0.1667, 0.1804], ["N", 0.5, 0.5, 0.1804], ["N", 0.6667, 0.8333, 0.1804], ["N", 0.5, 0.0, 0.1804], ["N", 0.6667, 0.3333, 0.1804], ["N", 0.8333, 0.6667, 0.1804], ["N", 0.8333, 0.1667, 0.1804], ["Ga", 0.0, 0.5, 0.2223], ["Ga", 0.1667, 0.8333, 0.2223], ["Ga", 0.0, 0.0, 0.2223], ["Ga", 0.1667, 0.3333, 0.2223], ["Ga", 0.3333, 0.6667, 0.2223], ["Ga", 0.3333, 0.1667, 0.2223], ["Ga", 0.5, 0.5, 0.2223], ["Ga", 0.6667, 0.8333, 0.2223], ["Ga", 0.5, 0.0, 0.2223], ["Ga", 0.6667, 0.3333, 0.2223], ["Ga", 0.8333, 0.6667, 0.2223], ["Ga", 0.8333, 0.1667, 0.2223], ["N", 0.1667, 0.6667, 0.236], ["N", 0.3333, 1.0, 0.236], ["N", 0.1667, 0.1667, 0.236], ["N", 0.3333, 0.5, 0.236], ["N", 0.5, 0.8333, 0.236], ["N", 0.5, 0.3333, 0.236], ["N", 0.6667, 0.6667, 0.236], ["N", 0.8333, 1.0, 0.236], ["N", 0.6667, 0.1667, 0.236], ["N", 0.8333, 0.5, 0.236], ["N", 0.0, 0.8333, 0.236], ["N", 1.0, 0.3333, 0.236], ["H", 0.3333, 1.0, 0.2578], ["H", 0.1667, 0.1667, 0.2578], ["H", 0.3333, 0.5, 0.2578], ["H", 0.5, 0.8333, 0.2578], ["H", 0.6667, 0.6667, 0.2578], ["H", 0.6667, 0.1667, 0.2578], ["H", 0.8333, 0.5, 0.2578], ["H", 0.0, 0.8333, 0.2578], ["H", 1.0, 0.3333, 0.2578], ["O", 0.0895, 0.5812, 0.8391], ["Si", 0.3392, 0.3738, 0.6541], ["O", 0.7543, 0.6654, 0.7867], ["O", 0.4623, 0.5398, 0.8757], ["O", 0.4899, 0.168, 0.8721], ["Si", 0.997, 0.497, 0.9297], ["O", 0.6254, 0.0788, 0.8385], ["Si", 0.8013, 0.9774, 0.9502], ["O", 0.8306, 0.4827, 0.6812], ["O", 0.1083, 0.9138, 0.9153], ["Si", 0.8885, 0.3782, 0.6706], ["O", 0.0714, 0.7843, 0.8104], ["O", 0.1413, 0.3034, 0.9588], ["O", 0.7133, 0.7526, 0.7347], ["Si", 0.5599, 0.1515, 0.7172], ["Si", 0.4371, 0.857, 0.7097], ["Si", 0.5627, 0.6623, 0.8553], ["O", 0.2141, 0.8524, 0.9586], ["O", 0.2506, 0.9535, 0.7758], ["Si", 0.6295, 0.9007, 0.8974], ["O", 0.0343, 0.151, 0.9096], ["O", 0.5848, 0.764, 0.7813], ["O", 0.8552, 0.9412, 0.7731], ["Si", 0.1043, 0.3061, 0.9258], ["O", 0.6231, 0.8152, 0.8695], ["O", 0.2061, 0.3753, 0.6392], ["Pr", 0.2833, 0.6388, 0.8822], ["Si", 0.2492, 0.6606, 0.7556], ["Si", 0.5081, 0.0359, 0.8648], ["O", 0.0981, 0.1648, 0.6893], ["Si", 0.8393, 0.9889, 0.6519], ["O", 0.7654, 0.6099, 0.9599], ["O", 0.4865, 0.4816, 0.639], ["O", 0.1411, 0.3832, 0.8312], ["Pr", 0.9542, 0.9326, 0.7218], ["O", 0.3514, 0.4298, 0.6866], ["O", 0.8239, 0.1172, 0.8045], ["O", 0.6087, 0.3037, 0.6357], ["O", 0.8608, 0.1253, 0.6361], ["O", 0.0718, 0.702, 0.675], ["O", 0.3628, 0.8032, 0.7404], ["O", 0.5165, 0.183, 0.6856], ["O", 0.8644, 0.6572, 0.638], ["O", 0.8074, 0.9513, 0.6848], ["O", 0.6023, 0.442, 0.9159], ["O", 0.6924, 0.6588, 0.8408], ["Si", 0.0146, 0.6783, 0.8372], ["Si", 0.9848, 0.082, 0.8784], ["Pr", 0.6189, 0.2065, 0.9266], ["O", 0.0771, 0.154, 0.8013], ["O", 0.3213, 0.859, 0.6877], ["O", 0.6962, 0.2719, 0.7321], ["Si", 0.7261, 0.5787, 0.8163], ["O", 0.0055, 0.0079, 0.6421], ["Pr", 0.2021, 0.3139, 0.7283], ["O", 0.329, 0.303, 0.826], ["O", 0.3676, 0.1025, 0.9245], ["O", 0.4914, 0.7978, 0.9169], ["O", 0.7535, 0.227, 0.6676], ["O", 0.8553, 0.5649, 0.8275], ["O", 0.6465, 0.8401, 0.9628], ["O", 0.0268, 0.5308, 0.9628], ["Si", 0.0202, 0.4249, 0.8239], ["Si", 0.4466, 0.6384, 0.7955], ["O", 0.8424, 0.6922, 0.9069], ["O", 0.2049, 0.0778, 0.9661], ["Si", 0.792, 0.1484, 0.8371], ["O", 0.9205, 0.949, 0.9607], ["O", 0.3407, 0.6783, 0.6383], ["O", 0.9923, 0.8094, 0.7549], ["O", 0.1869, 0.1091, 0.7425], ["Pr", 0.2204, 0.5701, 0.6746], ["O", 0.1949, 0.5266, 0.7347], ["Si", 0.4893, 0.8189, 0.9519], ["O", 0.768, 0.9506, 0.9161], ["Si", 0.7275, 0.7766, 0.7686], ["O", 0.035, 0.7555, 0.867], ["O", 0.4255, 0.4869, 0.7841], ["O", 0.3662, 0.6751, 0.9631], ["Si", 0.1015, 0.8075, 0.7764], ["O", 0.3106, 0.6412, 0.7852], ["O", 0.4179, 0.102, 0.7349], ["Pr", 0.92, 0.3976, 0.7451], ["O", 0.6173, 0.0378, 0.8912], ["O", 0.1124, 0.613, 0.9089], ["O", 0.5711, 0.0095, 0.7127], ["O", 0.9723, 0.197, 0.7535], ["O", 0.9825, 0.4519, 0.6416], ["Si", 0.5971, 0.1826, 0.6565], ["O", 0.1558, 0.972, 0.6829], ["Si", 0.439, 0.3608, 0.7998], ["Si", 0.1409, 0.0921, 0.6653], ["O", 0.9946, 0.3842, 0.6952], ["O", 0.8567, 0.73, 0.6902], ["O", 0.9824, 0.3467, 0.9212], ["O", 0.2884, 0.2021, 0.6485], ["O", 0.8773, 0.3174, 0.8406], ["O", 0.2149, 0.8945, 0.6367], ["O", 0.7202, 0.8421, 0.6369], ["O", 0.8063, 0.1195, 0.9606], ["Si", 0.9023, 0.6428, 0.6703], ["O", 0.3975, 0.2392, 0.7769], ["O", 0.864, 0.094, 0.8605], ["O", 0.8374, 0.4646, 0.9227], ["O", 0.5044, 0.9679, 0.9601], ["O", 0.5274, 0.0337, 0.6403], ["O", 0.1144, 0.6756, 0.7631], ["Si", 0.1992, 0.8618, 0.6699], ["O", 0.9421, 0.921, 0.8771], ["O", 0.2404, 0.4059, 0.9067], ["O", 0.4609, 0.7372, 0.6964], ["O", 0.5955, 0.4218, 0.8113], ["O", 0.9921, 0.4202, 0.7906], ["O", 0.3853, 0.8759, 0.864], ["Pr", 0.3922, 0.3091, 0.8933], ["Si", 0.2278, 0.9858, 0.941], ["Si", 0.1628, 0.2489, 0.8288], ["O", 0.1287, 0.1672, 0.8588], ["Si", 0.9848, 0.8182, 0.8936], ["O", 0.6059, 0.2836, 0.966], ["Si", 0.7569, 0.5554, 0.9277], ["Si", 0.3099, 0.0966, 0.7582], ["O", 0.4558, 0.6538, 0.8296], ["Si", 0.9317, 0.1059, 0.7831], ["Pr", 0.6299, 0.6926, 0.683]]}, "structure_after_r2scan": {"lattice_angstrom": [[9.567, 5.524, 0.0], [-9.567, 5.524, 0.0], [0.0, 0.0, 46.728]], "sites_fractional": [["Ga", 0.9985, 0.4954, 0.603], ["Ga", 0.1749, 0.8381, 0.6002], ["Ga", 0.0041, 0.001, 0.5992], ["Ga", 0.1723, 0.344, 0.6005], ["Ga", 0.3396, 0.672, 0.601], ["Ga", 0.3374, 0.1678, 0.5965], ["Ga", 0.5022, 0.5015, 0.6004], ["Ga", 0.6718, 0.8336, 0.599], ["Ga", 0.5095, 0.0069, 0.6025], ["Ga", 0.6684, 0.3341, 0.5992], ["Ga", 0.8388, 0.6657, 0.6015], ["Ga", 0.8387, 0.1642, 0.5991], ["N", 0.1653, 0.6657, 0.5883], ["N", 0.3423, 0.0044, 0.586], ["N", 0.1702, 0.1711, 0.5878], ["N", 0.3393, 0.5056, 0.5859], ["N", 0.5076, 0.8407, 0.5871], ["N", 0.5005, 0.3352, 0.5859], ["N", 0.6711, 0.6646, 0.5873], ["N", 0.8394, 0.9982, 0.5849], ["N", 0.6746, 0.1697, 0.5863], ["N", 0.8371, 0.5, 0.587], ["N", 0.005, 0.8352, 0.5874], ["N", 0.0039, 0.3349, 0.5869], ["Ga", 0.1659, 0.6656, 0.5458], ["Ga", 0.3352, 0.9999, 0.5444], ["Ga", 0.1664, 0.1677, 0.5447], ["Ga", 0.3344, 0.5013, 0.5448], ["Ga", 0.5009, 0.8348, 0.5453], ["Ga", 0.5007, 0.3346, 0.5442], ["Ga", 0.6674, 0.6661, 0.5452], ["Ga", 0.8337, 0.9998, 0.544], ["Ga", 0.6673, 0.1664, 0.545], ["Ga", 0.8347, 0.5002, 0.5453], ["Ga", 0.0002, 0.833, 0.5452], ["Ga", 0.0004, 0.3341, 0.5451], ["N", 0.0, 0.5, 0.5312], ["N", 0.1667, 0.8333, 0.5312], ["N", 0.0, 0.0, 0.5312], ["N", 0.1667, 0.3333, 0.5312], ["N", 0.3333, 0.6667, 0.5312], ["N", 0.3333, 0.1667, 0.5312], ["N", 0.5, 0.5, 0.5312], ["N", 0.6667, 0.8333, 0.5312], ["N", 0.5, 0.0, 0.5312], ["N", 0.6667, 0.3333, 0.5312], ["N", 0.8333, 0.6667, 0.5312], ["N", 0.8333, 0.1667, 0.5312], ["Ga", 0.0, 0.5, 0.4893], ["Ga", 0.1667, 0.8333, 0.4893], ["Ga", 0.0, 0.0, 0.4893], ["Ga", 0.1667, 0.3333, 0.4893], ["Ga", 0.3333, 0.6667, 0.4893], ["Ga", 0.3333, 0.1667, 0.4893], ["Ga", 0.5, 0.5, 0.4893], ["Ga", 0.6667, 0.8333, 0.4893], ["Ga", 0.5, 0.0, 0.4893], ["Ga", 0.6667, 0.3333, 0.4893], ["Ga", 0.8333, 0.6667, 0.4893], ["Ga", 0.8333, 0.1667, 0.4893], ["N", 0.1667, 0.6667, 0.4756], ["N", 0.3333, 1.0, 0.4756], ["N", 0.1667, 0.1667, 0.4756], ["N", 0.3333, 0.5, 0.4756], ["N", 0.5, 0.8333, 0.4756], ["N", 0.5, 0.3333, 0.4756], ["N", 0.6667, 0.6667, 0.4756], ["N", 0.8333, 1.0, 0.4756], ["N", 0.6667, 0.1667, 0.4756], ["N", 0.8333, 0.5, 0.4756], ["N", 0.0, 0.8333, 0.4756], ["N", 1.0, 0.3333, 0.4756], ["Ga", 0.1667, 0.6667, 0.4337], ["Ga", 0.3333, 1.0, 0.4337], ["Ga", 0.1667, 0.1667, 0.4337], ["Ga", 0.3333, 0.5, 0.4337], ["Ga", 0.5, 0.8333, 0.4337], ["Ga", 0.5, 0.3333, 0.4337], ["Ga", 0.6667, 0.6667, 0.4337], ["Ga", 0.8333, 1.0, 0.4337], ["Ga", 0.6667, 0.1667, 0.4337], ["Ga", 0.8333, 0.5, 0.4337], ["Ga", 0.0, 0.8333, 0.4337], ["Ga", 1.0, 0.3333, 0.4337], ["N", 0.0, 0.5, 0.42], ["N", 0.1667, 0.8333, 0.42], ["N", 0.0, 0.0, 0.42], ["N", 0.1667, 0.3333, 0.42], ["N", 0.3333, 0.6667, 0.42], ["N", 0.3333, 0.1667, 0.42], ["N", 0.5, 0.5, 0.42], ["N", 0.6667, 0.8333, 0.42], ["N", 0.5, 0.0, 0.42], ["N", 0.6667, 0.3333, 0.42], ["N", 0.8333, 0.6667, 0.42], ["N", 0.8333, 0.1667, 0.42], ["Ga", 0.0, 0.5, 0.3781], ["Ga", 0.1667, 0.8333, 0.3781], ["Ga", 0.0, 0.0, 0.3781], ["Ga", 0.1667, 0.3333, 0.3781], ["Ga", 0.3333, 0.6667, 0.3781], ["Ga", 0.3333, 0.1667, 0.3781], ["Ga", 0.5, 0.5, 0.3781], ["Ga", 0.6667, 0.8333, 0.3781], ["Ga", 0.5, 0.0, 0.3781], ["Ga", 0.6667, 0.3333, 0.3781], ["Ga", 0.8333, 0.6667, 0.3781], ["Ga", 0.8333, 0.1667, 0.3781], ["N", 0.1667, 0.6667, 0.3644], ["N", 0.3333, 1.0, 0.3644], ["N", 0.1667, 0.1667, 0.3644], ["N", 0.3333, 0.5, 0.3644], ["N", 0.5, 0.8333, 0.3644], ["N", 0.5, 0.3333, 0.3644], ["N", 0.6667, 0.6667, 0.3644], ["N", 0.8333, 1.0, 0.3644], ["N", 0.6667, 0.1667, 0.3644], ["N", 0.8333, 0.5, 0.3644], ["N", 0.0, 0.8333, 0.3644], ["N", 1.0, 0.3333, 0.3644], ["H", 0.3333, 1.0, 0.3426], ["H", 0.1667, 0.1667, 0.3426], ["H", 0.3333, 0.5, 0.3426], ["H", 0.5, 0.8333, 0.3426], ["H", 0.6667, 0.6667, 0.3426], ["H", 0.6667, 0.1667, 0.3426], ["H", 0.8333, 0.5, 0.3426], ["H", 0.0, 0.8333, 0.3426], ["H", 1.0, 0.3333, 0.3426], ["Ga", 0.9941, 0.4989, 0.0004], ["Ga", 0.1684, 0.8317, 0.9968], ["Ga", 0.0114, 0.0006, 0.995], ["Ga", 0.1585, 0.326, 0.9977], ["Ga", 0.3271, 0.6652, 0.0021], ["Ga", 0.3314, 0.1609, 0.9964], ["Ga", 0.4953, 0.5012, 0.0072], ["Ga", 0.6645, 0.8355, 0.0044], ["Ga", 0.4973, 0.0052, 0.999], ["Ga", 0.6461, 0.3224, 0.0016], ["Ga", 0.8234, 0.6576, 0.9969], ["Ga", 0.8294, 0.1617, 0.0007], ["N", 0.162, 0.6658, 0.0139], ["N", 0.3305, 0.9978, 0.0134], ["N", 0.1648, 0.1685, 0.0136], ["N", 0.3246, 0.4959, 0.0133], ["N", 0.4959, 0.8348, 0.0148], ["N", 0.488, 0.3346, 0.016], ["N", 0.6646, 0.6675, 0.0141], ["N", 0.8358, 0.9991, 0.0144], ["N", 0.6652, 0.1645, 0.0143], ["N", 0.8212, 0.492, 0.0127], ["N", 0.9953, 0.8252, 0.0103], ["N", 0.996, 0.332, 0.0126], ["Ga", 0.1657, 0.6679, 0.0553], ["Ga", 0.3328, 0.9999, 0.0547], ["Ga", 0.1662, 0.1665, 0.0545], ["Ga", 0.3298, 0.4984, 0.0559], ["Ga", 0.4992, 0.8347, 0.056], ["Ga", 0.4975, 0.3312, 0.0568], ["Ga", 0.6686, 0.6679, 0.0564], ["Ga", 0.8359, 0.0013, 0.0554], ["Ga", 0.6665, 0.1654, 0.0556], ["Ga", 0.8316, 0.4992, 0.0548], ["Ga", 0.9999, 0.8332, 0.0533], ["Ga", 0.9997, 0.333, 0.0548], ["N", 0.0, 0.5, 0.0693], ["N", 0.1667, 0.8333, 0.0693], ["N", 0.0, 0.0, 0.0693], ["N", 0.1667, 0.3333, 0.0693], ["N", 0.3333, 0.6667, 0.0693], ["N", 0.3333, 0.1667, 0.0693], ["N", 0.5, 0.5, 0.0693], ["N", 0.6667, 0.8333, 0.0693], ["N", 0.5, 0.0, 0.0693], ["N", 0.6667, 0.3333, 0.0693], ["N", 0.8333, 0.6667, 0.0693], ["N", 0.8333, 0.1667, 0.0693], ["Ga", 0.0, 0.5, 0.1112], ["Ga", 0.1667, 0.8333, 0.1112], ["Ga", 0.0, 0.0, 0.1112], ["Ga", 0.1667, 0.3333, 0.1112], ["Ga", 0.3333, 0.6667, 0.1112], ["Ga", 0.3333, 0.1667, 0.1112], ["Ga", 0.5, 0.5, 0.1112], ["Ga", 0.6667, 0.8333, 0.1112], ["Ga", 0.5, 0.0, 0.1112], ["Ga", 0.6667, 0.3333, 0.1112], ["Ga", 0.8333, 0.6667, 0.1112], ["Ga", 0.8333, 0.1667, 0.1112], ["N", 0.1667, 0.6667, 0.1249], ["N", 0.3333, 1.0, 0.1249], ["N", 0.1667, 0.1667, 0.1249], ["N", 0.3333, 0.5, 0.1249], ["N", 0.5, 0.8333, 0.1249], ["N", 0.5, 0.3333, 0.1249], ["N", 0.6667, 0.6667, 0.1249], ["N", 0.8333, 1.0, 0.1249], ["N", 0.6667, 0.1667, 0.1249], ["N", 0.8333, 0.5, 0.1249], ["N", 0.0, 0.8333, 0.1249], ["N", 1.0, 0.3333, 0.1249], ["Ga", 0.1667, 0.6667, 0.1667], ["Ga", 0.3333, 1.0, 0.1667], ["Ga", 0.1667, 0.1667, 0.1667], ["Ga", 0.3333, 0.5, 0.1667], ["Ga", 0.5, 0.8333, 0.1667], ["Ga", 0.5, 0.3333, 0.1667], ["Ga", 0.6667, 0.6667, 0.1667], ["Ga", 0.8333, 1.0, 0.1667], ["Ga", 0.6667, 0.1667, 0.1667], ["Ga", 0.8333, 0.5, 0.1667], ["Ga", 0.0, 0.8333, 0.1667], ["Ga", 1.0, 0.3333, 0.1667], ["N", 0.0, 0.5, 0.1804], ["N", 0.1667, 0.8333, 0.1804], ["N", 0.0, 0.0, 0.1804], ["N", 0.1667, 0.3333, 0.1804], ["N", 0.3333, 0.6667, 0.1804], ["N", 0.3333, 0.1667, 0.1804], ["N", 0.5, 0.5, 0.1804], ["N", 0.6667, 0.8333, 0.1804], ["N", 0.5, 0.0, 0.1804], ["N", 0.6667, 0.3333, 0.1804], ["N", 0.8333, 0.6667, 0.1804], ["N", 0.8333, 0.1667, 0.1804], ["Ga", 0.0, 0.5, 0.2223], ["Ga", 0.1667, 0.8333, 0.2223], ["Ga", 0.0, 0.0, 0.2223], ["Ga", 0.1667, 0.3333, 0.2223], ["Ga", 0.3333, 0.6667, 0.2223], ["Ga", 0.3333, 0.1667, 0.2223], ["Ga", 0.5, 0.5, 0.2223], ["Ga", 0.6667, 0.8333, 0.2223], ["Ga", 0.5, 0.0, 0.2223], ["Ga", 0.6667, 0.3333, 0.2223], ["Ga", 0.8333, 0.6667, 0.2223], ["Ga", 0.8333, 0.1667, 0.2223], ["N", 0.1667, 0.6667, 0.236], ["N", 0.3333, 1.0, 0.236], ["N", 0.1667, 0.1667, 0.236], ["N", 0.3333, 0.5, 0.236], ["N", 0.5, 0.8333, 0.236], ["N", 0.5, 0.3333, 0.236], ["N", 0.6667, 0.6667, 0.236], ["N", 0.8333, 1.0, 0.236], ["N", 0.6667, 0.1667, 0.236], ["N", 0.8333, 0.5, 0.236], ["N", 0.0, 0.8333, 0.236], ["N", 1.0, 0.3333, 0.236], ["H", 0.3333, 1.0, 0.2578], ["H", 0.1667, 0.1667, 0.2578], ["H", 0.3333, 0.5, 0.2578], ["H", 0.5, 0.8333, 0.2578], ["H", 0.6667, 0.6667, 0.2578], ["H", 0.6667, 0.1667, 0.2578], ["H", 0.8333, 0.5, 0.2578], ["H", 0.0, 0.8333, 0.2578], ["H", 1.0, 0.3333, 0.2578], ["O", 0.0764, 0.587, 0.8404], ["Si", 0.3354, 0.3835, 0.655], ["O", 0.7383, 0.6827, 0.7868], ["O", 0.4571, 0.5513, 0.8754], ["O", 0.4788, 0.1744, 0.874], ["Si", 0.9773, 0.4909, 0.93], ["O", 0.6135, 0.084, 0.8403], ["Si", 0.7923, 0.9781, 0.9504], ["O", 0.848, 0.4909, 0.6844], ["O", 0.0789, 0.8978, 0.9171], ["Si", 0.8998, 0.3837, 0.6718], ["O", 0.0806, 0.8011, 0.8119], ["O", 0.1445, 0.309, 0.9585], ["O", 0.7088, 0.7653, 0.7336], ["Si", 0.5589, 0.1679, 0.718], ["Si", 0.4387, 0.8719, 0.7106], ["Si", 0.5566, 0.6753, 0.8551], ["O", 0.2086, 0.8517, 0.9581], ["O", 0.2483, 0.973, 0.7756], ["Si", 0.6176, 0.9068, 0.8979], ["O", 0.0294, 0.1543, 0.9098], ["O", 0.5698, 0.7771, 0.7789], ["O", 0.8413, 0.958, 0.7711], ["Si", 0.097, 0.3094, 0.9261], ["O", 0.6133, 0.8283, 0.869], ["O", 0.2044, 0.3851, 0.6393], ["Pr", 0.2692, 0.6436, 0.8829], ["Si", 0.2439, 0.6792, 0.7559], ["Si", 0.4951, 0.0414, 0.8661], ["O", 0.0832, 0.1627, 0.6892], ["Si", 0.8391, 0.9935, 0.652], ["O", 0.7423, 0.5924, 0.9611], ["O", 0.4853, 0.4872, 0.6402], ["O", 0.1219, 0.3851, 0.8321], ["Pr", 0.9535, 0.9399, 0.7223], ["O", 0.3425, 0.442, 0.6871], ["O", 0.8129, 0.1262, 0.8057], ["O", 0.6335, 0.3252, 0.6369], ["O", 0.8583, 0.1294, 0.6364], ["O", 0.0772, 0.7124, 0.6748], ["O", 0.3593, 0.8212, 0.7409], ["O", 0.5249, 0.2011, 0.6857], ["O", 0.8577, 0.657, 0.64], ["O", 0.8053, 0.9543, 0.6849], ["O", 0.5781, 0.4276, 0.9182], ["O", 0.6913, 0.6756, 0.8421], ["Si", 0.006, 0.6876, 0.837], ["Si", 0.9725, 0.0851, 0.8788], ["Pr", 0.5786, 0.1978, 0.928], ["O", 0.0632, 0.1604, 0.8009], ["O", 0.3252, 0.8715, 0.6874], ["O", 0.6923, 0.2873, 0.7338], ["Si", 0.7174, 0.5964, 0.816], ["O", 0.0045, 0.012, 0.6423], ["Pr", 0.1746, 0.3226, 0.7262], ["O", 0.3156, 0.3145, 0.826], ["O", 0.3367, 0.1003, 0.9231], ["O", 0.4808, 0.7944, 0.9166], ["O", 0.7613, 0.2341, 0.6699], ["O", 0.8494, 0.5817, 0.8248], ["O", 0.6387, 0.8385, 0.9627], ["O", 0.0087, 0.5345, 0.9627], ["Si", 0.0045, 0.4317, 0.8247], ["Si", 0.4361, 0.6524, 0.7947], ["O", 0.8172, 0.682, 0.9073], ["O", 0.1855, 0.0654, 0.9673], ["Si", 0.7801, 0.1566, 0.8382], ["O", 0.9091, 0.9462, 0.9608], ["O", 0.3522, 0.6932, 0.6386], ["O", 0.9832, 0.8283, 0.759], ["O", 0.1806, 0.1283, 0.7426], ["Pr", 0.2276, 0.5891, 0.6757], ["O", 0.1912, 0.5452, 0.7351], ["Si", 0.4818, 0.816, 0.9517], ["O", 0.7567, 0.9567, 0.9163], ["Si", 0.7154, 0.7922, 0.7674], ["O", 0.0125, 0.7553, 0.8673], ["O", 0.4094, 0.4985, 0.7836], ["O", 0.3583, 0.6742, 0.9634], ["Si", 0.1004, 0.8266, 0.7777], ["O", 0.2996, 0.6593, 0.7863], ["O", 0.4132, 0.1213, 0.7342], ["Pr", 0.9176, 0.4174, 0.7455], ["O", 0.5998, 0.0425, 0.8936], ["O", 0.0867, 0.6052, 0.9082], ["O", 0.5705, 0.0252, 0.7143], ["O", 0.9611, 0.2178, 0.7543], ["O", 0.9899, 0.4607, 0.6427], ["Si", 0.6084, 0.1977, 0.6574], ["O", 0.1546, 0.9793, 0.6838], ["Si", 0.4269, 0.3759, 0.7997], ["Si", 0.1374, 0.0978, 0.6658], ["O", 0.0078, 0.3871, 0.6959], ["O", 0.8591, 0.7317, 0.6926], ["O", 0.9699, 0.3428, 0.9234], ["O", 0.2861, 0.2123, 0.6507], ["O", 0.8616, 0.3257, 0.8418], ["O", 0.2158, 0.9076, 0.6367], ["O", 0.7196, 0.8457, 0.6374], ["O", 0.7991, 0.1195, 0.9615], ["Si", 0.9051, 0.6474, 0.6719], ["O", 0.3931, 0.2542, 0.7774], ["O", 0.8534, 0.1041, 0.862], ["O", 0.8117, 0.4488, 0.9242], ["O", 0.4983, 0.9665, 0.9589], ["O", 0.5323, 0.0498, 0.6406], ["O", 0.1083, 0.6942, 0.7625], ["Si", 0.2022, 0.8737, 0.6698], ["O", 0.9232, 0.922, 0.8785], ["O", 0.2271, 0.4115, 0.9056], ["O", 0.4621, 0.7499, 0.6982], ["O", 0.5826, 0.4409, 0.8122], ["O", 0.9777, 0.4339, 0.7916], ["O", 0.3718, 0.882, 0.8655], ["Pr", 0.3759, 0.3171, 0.891], ["Si", 0.2048, 0.9778, 0.9409], ["Si", 0.1476, 0.2537, 0.8286], ["O", 0.1148, 0.1672, 0.8583], ["Si", 0.9595, 0.8122, 0.8942], ["O", 0.5178, 0.219, 0.9725], ["Si", 0.7358, 0.5454, 0.9283], ["Si", 0.3053, 0.1159, 0.7577], ["O", 0.4528, 0.6655, 0.8288], ["Si", 0.9186, 0.1194, 0.7829], ["Pr", 0.6336, 0.7066, 0.6837]]}, "definitions": "The barrier for holes is the channel's valence edge less the insulator's, and that for electrons is the insulator's conduction edge less the channel's. By our own rule, the glass's valence edge passes over one filled level for every 20 anions, which in oxides usually puts it 0.2 to 0.7 eV under the highest, and with nitrogen can put it further. Its conduction edge passes over up to as many empty levels that are spread over fewer than ten atoms.", "run_times": ["r²SCAN and HSE06 on the channel's crystal in our DFT code (4 atoms): 11 s on 16 vCPUs (Intel Xeon).", "melt, quench and vibrations of the glass with PET-MAD, 6 runs (116 atoms): 1,604 to 2,336 s each on 4 vCPUs (AMD EPYC).", "r²SCAN relaxation of the glass in our DFT code, 6 runs (116 atoms): 221 to 1,203 s each on 16 vCPUs (Intel Xeon).", "levels of the glass in our DFT code, once with HSE06 and twice with dielectric-dependent PBE0, 6 runs (116 atoms): 194 to 666 s each on 16 vCPUs (AMD EPYC, Intel Xeon).", "melt and quench of the insulator on the channel with PET-MAD, 10 runs (293 atoms): 952 to 1,759 s each on 16 vCPUs (AMD EPYC, Intel Xeon).", "r²SCAN relaxation of the stack in our DFT code, 10 runs (383 atoms): 483 to 1,745 s each on 16 vCPUs (Intel Xeon)."]}